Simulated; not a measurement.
{"formula": "K3NO4", "space_group": "Pnma", "property": "Seebeck coefficient against doping and temperature", "of": {"carriers": "holes"}, "method": {"name": "Boltzmann equation at a constant relaxation time, on HSE06's bands with spin–orbit coupling, as our own script fitted them to its levels and r²SCAN's", "program": "The DFT code and BoltzTraP2 26.3.1", "known_error": "In our only tests with gaps over 1 eV in r²SCAN, on three oxides and TiCoSb, whose gaps reach 2.2 eV, it fell short of all 14 measured coefficients, typically by a third. Our checks add no k-points between the lines that a note describes, so a value can occasionally be off by several times what they show, above all where many bands cross near an edge, as in a supercell."}, "notes": ["Each mass is that of one parabolic band with as many holes and the same conductivity or Seebeck coefficient.", "The values without an axis are for grains of all orientations side by side.", "While one sign of carrier conducts, the coefficient depends on how the relaxation time changes with energy, and not on its length. The second set of values has scattering in proportion to the density of states, which in doped crystals missed measurements by more, nearly always falling short, and sometimes had the wrong sign.", "Doping only moves the Fermi level in the static crystal's bands, which is crude at 10²¹ per cm³. Phonon drag and polarons are left out, and whether the crystal can be so doped or so heated isn't calculated.", "The remaining notes are on the crystal's structure and ground state.", "The gap in r²SCAN is typically 20 to 30% too narrow, by our tests."], "caution": "Some of these results are doubtful; see the notes after them.", "values": {"net_doping_per_cm3": [1e+18, 1e+19, 1e+20, 1e+21], "seebeck_coefficient_microvolt_per_K": {"300 K": [831, 632, 434, 233], "600 K": [873, 674, 476, 276], "900 K": [899, 700, 502, 303]}, "seebeck_coefficient_with_scattering_by_density_of_states_microvolt_per_K": {"300 K": [824, 626, 427, 224], "600 K": [869, 671, 472, 273], "900 K": [915, 716, 518, 320]}, "seebeck_coefficient_by_axis_microvolt_per_K": {"a": {"300 K": [933, 734, 535, 330], "600 K": [null, null, null, null], "900 K": [null, null, null, null]}, "b": {"300 K": [811, 612, 414, 211], "600 K": [846, 648, 449, 249], "900 K": [873, 674, 476, 276]}, "c": {"300 K": [926, 727, 528, 326], "600 K": [925, 726, 528, 327], "900 K": [932, 734, 535, 335]}}, "conductivity_over_relaxation_time_1e18_per_ohm_m_s": {"300 K": [0.0015, 0.015, 0.15, 1.5], "600 K": [0.00097, 0.0097, 0.097, 0.93], "900 K": [0.00069, 0.0069, 0.069, 0.67]}, "conductivity_over_relaxation_time_by_axis_1e18_per_ohm_m_s": {"a": {"300 K": [0.00048, 0.0048, 0.048, 0.52], "600 K": [null, null, null, null], "900 K": [null, null, null, null]}, "b": {"300 K": [0.0038, 0.038, 0.38, 3.6], "600 K": [0.002, 0.02, 0.2, 1.9], "900 K": [0.0013, 0.013, 0.13, 1.2]}, "c": {"300 K": [0.00029, 0.0029, 0.03, 0.31], "600 K": [0.00033, 0.0033, 0.033, 0.34], "900 K": [0.00029, 0.0029, 0.029, 0.29]}}, "fermi_level_below_the_valence_band_top_eV": {"300 K": [-0.21, -0.15, -0.09, -0.03], "600 K": [-0.46, -0.34, -0.22, -0.1], "900 K": [-0.72, -0.54, -0.36, -0.18]}, "conductivity_mass_in_electron_masses": {"300 K": [18, 18, 18, 19], "600 K": [29, 29, 29, 30], "900 K": [41, 41, 41, 42]}, "seebeck_mass_in_electron_masses": {"300 K": [14, 14, 14, 13], "600 K": [9.4, 9.4, 9.4, 9.1], "900 K": [7.7, 7.7, 7.7, 7.5]}, "highest_power_factor_over_relaxation_time_1e10_W_per_m_K2_s": {"300 K": 8.0, "600 K": 7.1, "900 K": 6.1}, "doping_at_that_power_factor_per_cm3": {"300 K": 1e+21, "600 K": 1e+21, "900 K": 1e+21}, "seebeck_coefficient_at_that_power_factor_microvolt_per_K": {"300 K": 233, "600 K": 276, "900 K": 303}, "gap_of_these_bands_eV": 5.63}, "structure": {"cell": {"a": 10.86, "b": 7.934, "c": 5.679}, "sites": [["K", "4c", 0.0685, 0.25, 0.1252], ["K", "8d", 0.1435, 0.0081, 0.6761], ["N", "4c", 0.384, 0.25, 0.7874], ["O", "4c", 0.2728, 0.25, 0.9074], ["O", "4c", 0.4797, 0.25, 0.9505], ["O", "8d", 0.1077, 0.6062, 0.1497]], "relaxed_in": "r²SCAN", "starting_structure": "a measured one from the Crystallography Open Database"}, "ground_state": {"method": "r²SCAN", "program": "dft", "energy_above_hull_meV_per_atom": 0, "magnetic_order": "none"}, "notes_on_the_results": {"notes": ["The holes are so heavy that they may hop rather than move in bands, which the calculation assumes.", "The bands are r²SCAN's, corrected by a fit to HSE06's own levels at 36 k-points. Near the edges the fit misses a point that is left out of it by about 1 meV, on average.", "The bands have a gap of 5.63 eV, against a gap of 4.47 eV in r²SCAN with spin–orbit coupling.", "Within 0.3 eV of their top, the valence bands have maxima at Γ (one valley, shared by 2 bands), at the zone-boundary point k = (0.5, 0, 0) (one valley), at Γ (one valley, 0.04 eV lower), at the zone-boundary point k = (0.5, 0, 0) (one valley, 0.06 eV lower) and further off at other points. Here k is in the reciprocal axes of the conventional cell. Valleys with a barrier of under 15 meV between them count as one. Where two bands cross, the interpolation can make the crossing look like a valley.", "The sums count the calculated bands' states within 1.2 eV of the band edges, with BoltzTraP2's limit on the Fermi function's argument (fd._FD_XMAX) set to 60. For the second set, our script finds the mean squared velocity at each energy in bins of 0.005 meV, on up to eight randomly shifted k-meshes.", "BoltzTraP2 interpolated the bands from 206 k-points that symmetry leaves distinct, and misses further points near the edges by about 1 meV. The crystal's lattice planes lie up to 10.9 Å apart, so each k-point near a band edge was put on a line of 12 across the zone, at right angles to those planes. As a check, the sums were repeated with lines of half as many, and with a Fourier series that is smoother from one line to the next, each time with other random shifts. That changes the given tables of Seebeck coefficients and conductivities by 4% or less, with a coefficient's size taken as at least 86 μV/K and at most 500. Any that it changes by over 5%, or doesn't give, is null, as is an axis's coefficient wherever its conductivity is. So is any mass or power factor that rests on one, or itself changes by over 10%, or whose best doping isn't settled.", "The highest power factor is sought among the dopings of 10¹⁷ to 10²¹ per cm³ that give the coefficient the carriers' own sign, and leave the Fermi level within 0.5 eV of the gap. At 300, 600 and 900 K it is still rising at one of those limits."]}, "run_times": {"this_property": ["r²SCAN+SOC single point with band energies, 4 runs (32 atoms, 24 k-points): from 26 s (bands at 6 k-points) to 77 s (bands at 53 k-points) on 16 vCPUs (Intel Xeon), summing to 3.3 min.", "Gaussian-process model of a hybrid's correction to the bands, 3 runs: 1 to 2 s each on 4 vCPUs (AMD EPYC), summing to 4 s.", "HSE06+SOC single point with band energies, 5 runs (32 atoms, 12 k-points, bands at 6 k-points, light settings): 2.2 to 2.7 min each on 32 vCPUs (Intel Xeon), summing to 12 min.", "r²SCAN+SOC single point with band energies, 2 runs (32 atoms, 24 k-points, bands at 71 k-points): 64 to 85 s each on 16 vCPUs (Intel Xeon).", "BoltzTraP2, band interpolation and Boltzmann transport, 3 runs (32 atoms, 16 bands): from 34 s (134 irreducible k-points) to 41 s (206 irreducible k-points) on 4 vCPUs (Intel Xeon), summing to 1.9 min.", "BoltzTraP2, band interpolation and search for valleys (32 atoms, 16 bands, 70 irreducible k-points): 3 s on 4 vCPUs (Intel Xeon).", "Together these used 8.3 vCPU-hours."]}}